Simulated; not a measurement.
{"formula": "Al2CS", "space_group": "I-42d", "property": "orbital make-up of the electronic states", "method": {"name": "r²SCAN, with Löwdin's projections of the states", "program": "our DFT code", "known_error": "In our tests on 61 crystals, our DFT code and VASP agreed within 0.05 eV on a centre and 1 point on a share nine times in ten, but another choice of orbitals often changes a share by 10 to 60% of itself, and typically moves a centre by 0.1 eV, or by 0.3 for an early metal's d and 0.7 for a metal's p."}, "notes": ["Our DFT code projects the states on free atoms' orbitals, made orthogonal by Löwdin's method, and our own script averages over energy, so counts and shares are approximate.", "A shell's centre is the mean energy of the middle 80% of its filled states, over all its element's atoms, and its marks are the means around their 10% and 90% points. Its count includes its share of the bonds, so a formally empty shell has one too.", "Energies are from the valence-band top, and states are counted down to −17 eV. A shell may have gaps between its marks, so its centre is a mean and needn't be a level. Weight in a distant band can pull a mark far out, and the centre too.", "The shares of the highest filled and the lowest empty state are means over any states that are degenerate with them. Those within 0.3 eV can differ, since a flatter band nearby can outweigh that state.", "The rest of the states lies in shells that aren't named, such as most elements' outer s, or in no orbital, as between the atoms.", "The remaining notes are on the crystal's structure and ground state.", "The gap in r²SCAN is typically 20 to 30% too narrow, by our tests."], "structure": {"cell": {"a": 5.015, "c": 9.681}, "sites": [["Al", "8d", 0.1762, 0.25, 0.125], ["C", "4a", 0, 0, 0], ["S", "4b", 0, 0, 0.5]], "relaxed_in": "r²SCAN", "starting_structure": "a calculated one from the Open Quantum Materials Database"}, "values": {"filled_shells": {"Al 3p": {"electrons_per_atom": 1.5, "centre_eV": null, "lower_mark_eV": null, "upper_mark_eV": -0.9}, "C 2p": {"electrons_per_atom": 3.9, "centre_eV": -1.67, "lower_mark_eV": -4.6, "upper_mark_eV": -0.4}, "S 3p": {"electrons_per_atom": 4.7, "centre_eV": -3.45, "lower_mark_eV": -5.5, "upper_mark_eV": -1.0}}, "shares_within_0.3_eV_of_the_valence_band_top_percent": {"C 2p": 62, "S 3p": 26, "Al 3p": 9, "the rest": 4}, "shares_within_0.3_eV_of_the_conduction_band_bottom_percent": {"Al 3p": 70, "C 2p": 1, "S 3p": 1, "the rest": 27}, "shares_of_the_highest_filled_state_percent": {"C 2p": 61, "S 3p": 30, "Al 3p": 5, "the rest": 4}, "shares_of_the_lowest_empty_state_percent": {"Al 3p": 73, "the rest": 27}}, "ground_state": {"method": "r²SCAN", "program": "our DFT code", "energy_above_hull_meV_per_atom": 0, "magnetic_order": "none"}, "notes_on_the_results": {"notes": ["Part of Al 3p lies far down, among the s bands, which pull its lower mark down to −12.7 eV, and can pull its centre too, which comes out at −5.44 eV, so neither is given as a value."]}, "run_times": {"this_property": ["Our DFT code, r²SCAN single point with density of states (8 atoms, 6×6×6 k-mesh, 13×13×13 k-mesh for the density of states): 11 s on 16 vCPUs (AMD EPYC)."]}}